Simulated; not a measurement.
{"material": "TiAl on AlGaAs₂(110)", "family": "semiconductors under one contact", "design": {"semiconductor": "AlGaAs2", "face": "(110)", "contact": "TiAl"}, "name": "TiAl on AlGaAs₂(110)", "semiconductor": "AlGaAs2", "semiconductor_face": "(110)", "contact": "TiAl", "contact_structure": "L1₀", "contact_space_group": "P4/mmm", "spin": "none, so any magnetic order is left out", "terminating_element": null, "segregated_element": null, "method": "Periodic cells of alternating semiconductor and contact, each with two interfaces and its own orientation of the contact, which takes the strain. The learned potential PET-MAD chose each cell's endings and arrangement. Our DFT code then relaxed all but the semiconductor's middle in r²SCAN (PAW, 480 eV). A barrier joins r²SCAN's Fermi level to the bulk's HSE06 band edges through the electrostatic potential in that middle, with spin–orbit coupling in the valence edge. It and the interface energy are means of the cell's two interfaces. The interface energy is against the bulk semiconductor and the strained contact, whose strain energy is the learned potential's, at the chemical potentials given, which are in the middle of any range that is left free, and against the pure element for any added atoms. That with no reservoir has each cell at the potentials that favour it least, of those that the two crystals allow with the difference between the two mixed elements held as given. A relaxation has settled once its forces are under 0.12 eV/Å and the next step promises under 0.03 eV, or once they are under 0.35 eV/Å and two steps have gained under 0.03 eV.", "check_against_measurements": {"summary": "The calculated electron barriers were compared with 84 published values, for cleanly laid metals and a few silicides on 16 semiconductors, and their difference between two semiconductors under one contact was 0.42 eV off (root mean square), or 0.38 eV without two partly finished cases. Diamond, SiC, GaN and ZnO were then set aside, as their barriers had been 0.6 to 1.2 eV off in separate checks of changing the contact, and on the other eleven it was 0.30 eV off, against 0.58 eV for predicting none, with barriers that were 0.16 eV too low on average, and nearly 0.4 eV on ZnS, ZnTe and CdTe. The difference between two contacts on one III–V crystal was worse than predicting none, and so was that between two nitrides or other such compounds on Si or Ge. On Ge, counting a later comparison, six of the seven contacts that were calculated under 0.35 eV measure 0.49 to 0.60. The ordered alloys, InAs, GaSb, AlSb, AlP, BP, BAs, BeTe, CdSe, the polar faces of CdS, compound contacts on any of these but Si and Ge, hole barriers, interface energies and the effect of changing the face are unchecked.", "properties": {"electron barrier": {"bar": "missed, with an error in a change of 0.42 eV, against a bar of 0.40 and 1.50 for predicting no change, once two partly finished cases are counted", "least_change_taken_as_resolved": "0.45 eV"}}, "failed": {"a barrier's change between two contacts on one III–V crystal": "an error in a change of 0.22 eV, against a bar of 0.40 and 0.17 for predicting no change", "a barrier's change between two nitrides or other such compounds on Si or Ge": "an error in a change of 0.36 eV, against a bar of 0.40 and 0.26 for predicting no change"}}, "notes": ["with one cell, the barrier is that of the arrangement found, and another search could give a different one", "arsenic's chemical potential is against its layers as r²SCAN relaxed them, which lie much further apart than in grey arsenic", "every interface is clean and at 0 K; the search lets the outer 3 to 4 Å of each crystal mix, which for a reactive metal can take up most or all of the contact, as that may be only 11 Å thick", "the search is short and can miss the lowest arrangement, and the barriers have no image lowering or band bending", "the k-mesh is shifted to leave out the zone's centre, so states at a band's very edge aren't sampled; a negative barrier means that the Fermi level lies in the band, and its size is rough", "VASP supplied the band edges' small steps from the k-mesh to the true extrema, and the spin–orbit shift", "the two mixed elements' chemical potentials differ as the energies of formation of AlAs and GaAs do, or as nearly as the contact allows", "AlGaAs₂ is an ordered crystal, which stands for the alloy with equal parts", "a parent compound's calculated gap is 0.2 to 0.4 eV too narrow, so this crystal's is probably narrower than the real alloy's"], "electron_barrier_eV": 0.58, "hole_barrier_eV": 1.15, "hse06_band_gap_eV": 1.74, "interface_energy_J_per_m2": 0.01, "interface_energy_with_no_reservoir_J_per_m2": 0.4, "values_are": "means over the cells", "cells_without_a_result": 0, "barrier_standard_error_eV": 0.14, "barrier_standard_error_is": "from the 0.14 eV by which such a contact's cells usually scatter", "chemical_potentials_against_the_elements_eV": {"Al": -0.63, "Ga": -0.28, "As": -0.62, "Ti": -0.28}, "cells": [{"contact_face": "(110)", "contact_strains_percent": [0.8, -1.2], "area_angstrom2": 45.5, "formula": "Al26As26Ga12Ti20", "electron_barrier_eV": 0.58, "hole_barrier_eV": 1.15, "interface_energy_J_per_m2": 0.01, "k_mesh": [4, 4, 1], "largest_force_eV_per_angstrom": 0.026, "relaxation_settled": true, "thickest_mixed_layer_angstrom": 0.0, "contact_atoms": 36, "contact_atoms_over_3.6_angstrom_from_the_semiconductors": 24, "structure_from_the_learned_potential": {"lattice_angstrom": [[4.015, 5.667, 0.0], [-4.015, 5.667, 0.0], [4.011, -0.017, 36.476]], "species": ["Ti", "Ti", "Ti", "Ti", "Al", "Al", "Al", "Al", "Ti", "Ti", "Ti", "Ti", "As", "As", "As", "As", "Ga", "Ga", "Al", "Al", "As", "As", "Ga", "As", "Ga", "As", "Al", "Al", "As", "As", "Ga", "As", "Ga", "As", "Al", "Al", "As", "As", "Ga", "As", "Ga", "As", "Al", "Al", "As", "As", "Ga", "As", "Ga", "As", "As", "As", "Al", "Al", "Ga", "Ga", "As", "As", "As", "As", "Ti", "Ti", "Ti", "Ti", "Al", "Al", "Al", "Al", "Ti", "Ti", "Ti", "Ti", "Al", "Al", "Al", "Al", "Ti", "Ti", "Ti", "Ti", "Al", "Al", "Al", "Al"], "cartesian_positions_angstrom": [[2.012, 8.489, -15.424], [-2.002, 8.489, -15.424], [-2.002, 5.671, -15.394], [2.012, 5.671, -15.394], [0.004, 9.908, -14.108], [0.004, 4.242, -14.108], [0.004, 1.377, -13.988], [0.004, 7.044, -13.987], [-2.002, 8.418, -12.563], [2.013, 8.418, -12.563], [2.01, 5.61, -12.49], [-2.005, 5.61, -12.49], [0.003, 4.061, -11.586], [0.003, 9.727, -11.586], [-2.002, 7.189, -10.21], [2.012, 7.189, -10.21], [0.004, 11.479, -9.85], [0.004, 5.813, -9.85], [-2.004, 8.485, -8.061], [2.011, 8.485, -8.061], [0.004, 4.229, -8.002], [0.004, 9.895, -8.002], [4.015, 5.667, -6.022], [-2.007, 7.089, -6.022], [0.0, 5.667, -6.022], [2.007, 7.089, -6.022], [2.007, 2.833, -4.015], [2.007, 8.5, -4.015], [0.0, 9.911, -4.015], [0.0, 4.245, -4.015], [4.015, 5.667, -2.007], [-2.007, 7.089, -2.007], [0.0, 5.667, -2.007], [2.007, 7.089, -2.007], [-2.007, 8.5, 0.0], [2.007, 8.5, 0.0], [0.0, 9.911, 0.0], [0.0, 4.245, 0.0], [4.015, 5.667, 2.007], [-2.007, 7.089, 2.007], [0.0, 5.667, 2.007], [2.007, 7.089, 2.007], [-2.007, 8.5, 4.015], [2.007, 8.5, 4.015], [0.0, 9.911, 4.015], [0.0, 4.245, 4.015], [4.015, 5.667, 6.022], [-2.007, 7.089, 6.022], [0.0, 5.667, 6.022], [2.007, 7.089, 6.022], [-0.001, 9.894, 8.001], [-0.002, 4.227, 8.001], [2.006, 8.484, 8.06], [-2.008, 8.484, 8.06], [-0.0, 11.477, 9.848], [-0.0, 5.81, 9.848], [-2.007, 7.185, 10.207], [2.007, 7.185, 10.207], [-0.003, 4.054, 11.581], [-0.003, 9.721, 11.581], [2.005, 5.604, 12.485], [-2.01, 5.604, 12.485], [2.008, 8.412, 12.558], [-2.007, 8.412, 12.558], [-0.002, 1.368, 13.98], [-0.002, 7.035, 13.98], [-0.0, 4.234, 14.103], [-0.0, 9.901, 14.103], [-2.007, 5.66, 15.388], [2.007, 5.66, 15.388], [-2.006, 8.478, 15.416], [2.009, 8.478, 15.416], [-0.0, 1.4, 16.813], [0.0, 4.241, 16.841], [-0.0, 7.066, 16.813], [0.0, 9.908, 16.841], [-2.007, 8.48, 18.234], [2.008, 5.662, 18.234], [2.008, 8.48, 18.234], [-2.007, 5.662, 18.235], [0.0, 1.397, 19.654], [0.0, 4.238, 19.626], [0.0, 7.064, 19.654], [0.0, 9.905, 19.626]]}, "structure_relaxed_in_r2scan": {"lattice_angstrom": [[4.015, 5.667, 0.0], [-4.015, 5.667, 0.0], [4.01, 0.004, 36.484]], "species": ["Ti", "Ti", "Ti", "Ti", "Al", "Al", "Al", "Al", "Ti", "Ti", "Ti", "Ti", "As", "As", "As", "As", "Ga", "Ga", "Al", "Al", "As", "As", "Ga", "As", "Ga", "As", "Al", "Al", "As", "As", "Ga", "As", "Ga", "As", "Al", "Al", "As", "As", "Ga", "As", "Ga", "As", "Al", "Al", "As", "As", "Ga", "As", "Ga", "As", "As", "As", "Al", "Al", "Ga", "Ga", "As", "As", "As", "As", "Ti", "Ti", "Ti", "Ti", "Al", "Al", "Al", "Al", "Ti", "Ti", "Ti", "Ti", "Al", "Al", "Al", "Al", "Ti", "Ti", "Ti", "Ti", "Al", "Al", "Al", "Al"], "cartesian_positions_angstrom": [[2.011, 8.472, -15.432], [-2.004, 8.472, -15.432], [-2.004, 5.648, -15.398], [2.01, 5.648, -15.398], [0.003, 9.899, -14.097], [0.003, 4.232, -14.097], [0.003, 1.371, -13.982], [0.003, 7.037, -13.982], [-2.004, 8.415, -12.558], [2.011, 8.415, -12.558], [2.01, 5.602, -12.514], [-2.005, 5.602, -12.514], [0.003, 4.066, -11.57], [0.003, 9.733, -11.57], [-2.005, 7.2, -10.18], [2.01, 7.2, -10.18], [0.003, 11.48, -9.86], [0.003, 5.813, -9.86], [-2.006, 8.492, -8.065], [2.009, 8.492, -8.065], [0.002, 4.236, -7.99], [0.002, 9.902, -7.99], [4.015, 5.667, -6.022], [-2.007, 7.089, -6.022], [0.0, 5.667, -6.022], [2.007, 7.089, -6.022], [2.007, 2.833, -4.015], [2.007, 8.5, -4.015], [0.0, 9.911, -4.015], [0.0, 4.245, -4.015], [4.015, 5.667, -2.007], [-2.007, 7.089, -2.007], [0.0, 5.667, -2.007], [2.007, 7.089, -2.007], [-2.007, 8.5, 0.0], [2.007, 8.5, 0.0], [0.0, 9.911, 0.0], [0.0, 4.245, 0.0], [4.015, 5.667, 2.007], [-2.007, 7.089, 2.007], [0.0, 5.667, 2.007], [2.007, 7.089, 2.007], [-2.007, 8.5, 4.015], [2.007, 8.5, 4.015], [0.0, 9.911, 4.015], [0.0, 4.245, 4.015], [4.015, 5.667, 6.022], [-2.007, 7.089, 6.022], [0.0, 5.667, 6.022], [2.007, 7.089, 6.022], [-0.001, 9.902, 7.99], [-0.001, 4.235, 7.99], [2.006, 8.49, 8.066], [-2.008, 8.49, 8.066], [-0.001, 11.478, 9.861], [-0.001, 5.811, 9.861], [-2.009, 7.198, 10.18], [2.006, 7.198, 10.18], [-0.002, 4.061, 11.568], [-0.002, 9.728, 11.568], [2.005, 5.599, 12.511], [-2.01, 5.599, 12.511], [2.006, 8.412, 12.557], [-2.009, 8.412, 12.557], [-0.002, 1.367, 13.98], [-0.002, 7.034, 13.98], [-0.002, 4.229, 14.095], [-0.002, 9.896, 14.095], [-2.009, 5.647, 15.396], [2.005, 5.647, 15.396], [-2.009, 8.47, 15.43], [2.006, 8.47, 15.43], [-0.002, 1.388, 16.821], [-0.002, 4.234, 16.852], [-0.002, 7.055, 16.821], [-0.002, 9.9, 16.852], [-2.009, 8.472, 18.241], [2.005, 5.656, 18.24], [2.006, 8.472, 18.241], [-2.009, 5.656, 18.24], [-0.002, 1.391, 19.66], [-0.002, 4.236, 19.629], [-0.002, 7.058, 19.66], [-0.002, 9.903, 19.629]]}}], "notes_on_the_results": {"notes": ["the search could add or remove atoms at the chemical potentials given, as if from a reservoir, and the interface energy includes what that gained; had the two crystals been their only source, with pure elements left over or the alloy's proportions shifted, the same cells would give 0.40 J/m², or less if those elements reacted in turn"]}, "run_times": ["structure search with the learned potential PET-MAD, 4 runs (84 to 208 atoms): 577 to 1,010 s each on 16 vCPUs (AMD EPYC, Intel Xeon).", "r²SCAN relaxation in our DFT code (84 atoms): 34 s on 16 vCPUs (AMD EPYC).", "r²SCAN single point in our DFT code (84 atoms): 305 s on 16 vCPUs (Intel Xeon)."]}